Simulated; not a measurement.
{"material": "Ba on 4H-SiC(0001)", "family": "contacts to silicon carbide", "design": {"semiconductor": "4H-SiC", "face": "(0001)", "contact": "Ba"}, "name": "Ba on 4H-SiC(0001)", "semiconductor": "4H-SiC", "semiconductor_face": "(0001)", "contact": "Ba", "contact_structure": "bcc", "contact_space_group": "Im-3m", "spin": "none, so any magnetic order is left out", "terminating_element": null, "segregated_element": null, "method": "Periodic cells of alternating semiconductor and contact, each with two interfaces and its own orientation of the contact, which takes the strain. The learned potential PET-MAD chose each cell's endings and arrangement. Our DFT code then relaxed all but the semiconductor's middle in r²SCAN (PAW, 480 eV). A barrier joins r²SCAN's Fermi level to the bulk's HSE06 band edges through the electrostatic potential in that middle, with spin–orbit coupling in the valence edge. It is the named face's, and the interface energy is the mean of that face's and the opposite one's. The interface energy is against the bulk semiconductor and the strained contact, whose strain energy is the learned potential's, at the chemical potentials given, which are in the middle of any range that is left free, and against the pure element for any added atoms. That with no reservoir has each cell at the potentials that favour it least, of those that the two crystals allow. A relaxation has settled once its forces are under 0.12 eV/Å and the next step promises under 0.03 eV, or once they are under 0.35 eV/Å and two steps have gained under 0.03 eV.", "check_against_measurements": {"summary": "This method failed its comparison with measurements on such contacts. Against 8 published barriers of cleanly laid or reacted contacts on bare 6H-SiC, it was 0.39 eV off (root mean square), and 0.18 eV too high on average. Seven more, on oxygen-covered 3C-SiC, were 0.71 eV too low. Over all 15, the difference between two contacts was 0.51 eV off, which is worse than the 0.41 eV of predicting none, and had the right sign in only 12 of 23 pairs that differ by 0.2 eV or more. Most compounds, and interface energies, are unchecked. The calculated gaps are 0.11 to 0.14 eV under the measured ones in Hara's thesis (Kyoto University). So these values are this method's, and aren't known to be a real contact's.", "properties": {}}, "notes": ["on this polar face the barrier is rough, as the potential's slope in the semiconductor's middle is followed in a straight line to the face", "every interface is clean and at 0 K; the search lets the outer 3 to 4 Å of each crystal mix, which for a reactive metal can take up most or all of the contact, as that may be only 11 Å thick", "the search is short and can miss the lowest arrangement, and the barriers have no image lowering or band bending", "the k-mesh is shifted to leave out the zone's centre, so states at a band's very edge aren't sampled; a negative barrier means that the Fermi level lies in the band, and its size is rough", "VASP supplied the band edges' small steps from the k-mesh to the true extrema, and the spin–orbit shift", "the search could add or remove outer atoms, so the element that meets the contact needn't be the one that usually ends this face"], "caution": "Some of these results are doubtful; see the notes after them.", "electron_barrier_eV": 1.09, "hole_barrier_eV": 2.05, "hse06_band_gap_eV": 3.14, "interface_energy_J_per_m2": 1.48, "interface_energy_with_no_reservoir_J_per_m2": 1.64, "values_are": "means over the cells", "cells_without_a_result": 0, "barrier_standard_error_eV": 0.16, "barrier_standard_error_is": "from the 0.27 eV by which such a contact's cells usually scatter", "chemical_potentials_against_the_elements_eV": {"Si": -0.36, "C": -0.36, "Ba": 0.0}, "cells": [{"contact_face": "(310)", "contact_strains_percent": [5.2, -4.0], "area_angstrom2": 41.0, "formula": "C40Ba7Si45", "electron_barrier_eV": 1.24, "hole_barrier_eV": 1.9, "interface_energy_J_per_m2": 1.33, "rough_electron_barrier_at_the_opposite_face_eV": 2.42, "k_mesh": [6, 4, 1], "largest_force_eV_per_angstrom": 0.086, "relaxation_settled": true, "thickest_mixed_layer_angstrom": 0.0, "contact_atoms": 7, "contact_atoms_over_3.6_angstrom_from_the_semiconductors": 3, "structure_from_the_learned_potential": {"lattice_angstrom": [[0.0, 5.327, 0.0], [-7.689, -2.664, 0.0], [-1.505, -1.054, 33.017]], "species": ["Ba", "Si", "Si", "Si", "Si", "C", "C", "C", "C", "C", "Si", "Si", "Si", "Si", "Si", "C", "C", "C", "C", "C", "Si", "Si", "Si", "Si", "Si", "C", "C", "C", "C", "C", "Si", "Si", "Si", "Si", "Si", "C", "C", "C", "C", "C", "Si", "Si", "Si", "Si", "Si", "C", "C", "C", "C", "C", "Si", "Si", "Si", "Si", "Si", "C", "C", "C", "C", "C", "Si", "Si", "Si", "Si", "Si", "C", "C", "C", "C", "C", "Si", "Si", "Si", "Si", "Si", "C", "C", "C", "C", "C", "Si", "Si", "Si", "Si", "Si", "Si", "Ba", "Ba", "Ba", "Ba", "Ba", "Ba"], "cartesian_positions_angstrom": [[-1.55, 4.325, -10.546], [-3.662, 1.642, -9.872], [-7.137, -0.774, -9.814], [-6.073, 1.572, -9.655], [-4.701, -0.66, -9.642], [-3.127, 1.771, -7.957], [-7.647, -0.884, -7.939], [-1.537, 4.424, -7.863], [-4.61, -0.88, -7.791], [-6.156, 1.772, -7.791], [-1.541, 0.86, -7.36], [-3.042, 3.553, -7.275], [-0.037, 3.559, -7.254], [-6.149, -1.778, -7.213], [-4.615, 0.893, -7.186], [-1.538, 0.905, -5.401], [-6.157, -1.776, -5.332], [-7.688, 0.88, -5.345], [-3.078, 3.54, -5.356], [-4.606, 0.89, -5.315], [-7.7, -0.887, -4.73], [-4.608, -0.896, -4.722], [-6.157, 1.771, -4.718], [-1.54, 4.446, -4.753], [-3.063, 1.778, -4.727], [-7.69, -0.888, -2.836], [-4.614, -0.888, -2.836], [-6.152, 1.776, -2.836], [-1.538, 4.44, -2.836], [-3.076, 1.776, -2.836], [-6.152, 0.0, -2.205], [-3.076, 0.0, -2.205], [-4.614, 2.664, -2.205], [0.0, 0.0, -2.205], [-1.538, 2.664, -2.205], [-6.152, 0.0, -0.312], [-3.076, 0.0, -0.312], [-4.614, 2.664, -0.312], [0.0, 0.0, -0.312], [-1.538, 2.664, -0.312], [-7.69, -0.888, 0.312], [-4.614, -0.888, 0.312], [-6.152, 1.776, 0.312], [-1.538, 4.44, 0.312], [-3.076, 1.776, 0.312], [-7.69, -0.888, 2.199], [-4.614, -0.888, 2.199], [-6.152, 1.776, 2.199], [-1.538, 4.44, 2.199], [-3.076, 1.776, 2.199], [-1.538, 0.888, 2.83], [-6.152, -1.776, 2.83], [-7.69, 0.888, 2.83], [-3.076, 3.552, 2.83], [-4.614, 0.888, 2.83], [-1.529, 0.884, 4.731], [-6.15, -1.772, 4.735], [-7.696, 0.885, 4.731], [-3.076, 3.555, 4.735], [-4.613, 0.895, 4.721], [-7.686, -0.887, 5.363], [-4.613, -0.871, 5.343], [-6.161, 1.77, 5.337], [-1.54, 4.44, 5.362], [-3.065, 1.77, 5.336], [-6.162, 1.763, 7.225], [-3.061, 1.764, 7.225], [-4.612, -0.861, 7.241], [-1.542, 4.443, 7.273], [-7.685, -0.884, 7.274], [-4.612, 2.666, 7.753], [-7.684, 2.662, 7.881], [-1.543, 2.664, 7.883], [-6.153, 0.004, 7.903], [-3.072, 0.005, 7.904], [-4.613, 2.676, 9.574], [-7.668, 2.658, 9.783], [-1.57, 2.664, 9.787], [-6.156, 0.004, 9.897], [-3.076, 0.003, 9.898], [-6.076, 1.849, 10.352], [-3.152, 1.842, 10.361], [-4.614, -0.975, 10.386], [-0.071, 1.741, 10.476], [-1.478, 4.412, 10.497], [-4.625, 2.732, 12.377], [-6.674, 0.154, 13.196], [-2.525, 0.148, 13.374], [-5.03, 2.749, 16.117], [-0.82, 2.706, 17.154], [-3.699, 0.193, 19.465], [-7.058, 2.275, 20.67]]}, "structure_relaxed_in_r2scan": {"lattice_angstrom": [[0.0, 5.327, 0.0], [-7.689, -2.664, 0.0], [-1.409, -1.107, 33.018]], "species": ["Ba", "Si", "Si", "Si", "Si", "C", "C", "C", "C", "C", "Si", "Si", "Si", "Si", "Si", "C", "C", "C", "C", "C", "Si", "Si", "Si", "Si", "Si", "C", "C", "C", "C", "C", "Si", "Si", "Si", "Si", "Si", "C", "C", "C", "C", "C", "Si", "Si", "Si", "Si", "Si", "C", "C", "C", "C", "C", "Si", "Si", "Si", "Si", "Si", "C", "C", "C", "C", "C", "Si", "Si", "Si", "Si", "Si", "C", "C", "C", "C", "C", "Si", "Si", "Si", "Si", "Si", "C", "C", "C", "C", "C", "Si", "Si", "Si", "Si", "Si", "Si", "Ba", "Ba", "Ba", "Ba", "Ba", "Ba"], "cartesian_positions_angstrom": [[-1.544, 4.31, -10.545], [-3.647, 1.597, -9.865], [-7.135, -0.768, -9.778], [-6.062, 1.542, -9.661], [-4.703, -0.622, -9.639], [-3.125, 1.772, -7.962], [-7.645, -0.88, -7.927], [-1.532, 4.424, -7.863], [-4.61, -0.878, -7.789], [-6.152, 1.772, -7.795], [-1.541, 0.861, -7.358], [-3.044, 3.557, -7.282], [-0.03, 3.565, -7.244], [-6.145, -1.78, -7.212], [-4.611, 0.895, -7.179], [-1.54, 0.901, -5.399], [-6.159, -1.775, -5.329], [-7.684, 0.882, -5.34], [-3.08, 3.541, -5.36], [-4.604, 0.891, -5.311], [-7.702, -0.886, -4.733], [-4.608, -0.896, -4.725], [-6.155, 1.773, -4.719], [-1.54, 4.443, -4.754], [-3.062, 1.781, -4.729], [-7.69, -0.888, -2.836], [-4.614, -0.888, -2.836], [-6.152, 1.776, -2.836], [-1.538, 4.44, -2.836], [-3.076, 1.776, -2.836], [-6.152, 0.0, -2.205], [-3.076, 0.0, -2.205], [-4.614, 2.664, -2.205], [0.0, 0.0, -2.205], [-1.538, 2.664, -2.205], [-6.152, 0.0, -0.312], [-3.076, 0.0, -0.312], [-4.614, 2.664, -0.312], [0.0, 0.0, -0.312], [-1.538, 2.664, -0.312], [-7.69, -0.888, 0.312], [-4.614, -0.888, 0.312], [-6.152, 1.776, 0.312], [-1.538, 4.44, 0.312], [-3.076, 1.776, 0.312], [-7.69, -0.888, 2.199], [-4.614, -0.888, 2.199], [-6.152, 1.776, 2.199], [-1.538, 4.44, 2.199], [-3.076, 1.776, 2.199], [-1.538, 0.888, 2.83], [-6.152, -1.776, 2.83], [-7.69, 0.888, 2.83], [-3.076, 3.552, 2.83], [-4.614, 0.888, 2.83], [-1.528, 0.884, 4.73], [-6.149, -1.773, 4.737], [-7.696, 0.884, 4.73], [-3.075, 3.55, 4.736], [-4.614, 0.894, 4.718], [-7.685, -0.886, 5.364], [-4.611, -0.871, 5.345], [-6.16, 1.768, 5.337], [-1.541, 4.44, 5.363], [-3.065, 1.765, 5.338], [-6.163, 1.762, 7.221], [-3.059, 1.76, 7.221], [-4.612, -0.865, 7.246], [-1.538, 4.443, 7.271], [-7.687, -0.883, 7.272], [-4.61, 2.66, 7.753], [-7.68, 2.661, 7.888], [-1.547, 2.663, 7.893], [-6.156, 0.003, 7.91], [-3.068, 0.003, 7.915], [-4.608, 2.668, 9.569], [-7.656, 2.64, 9.781], [-1.568, 2.647, 9.787], [-6.154, -0.003, 9.902], [-3.063, -0.002, 9.906], [-6.067, 1.847, 10.347], [-3.152, 1.844, 10.365], [-4.606, -0.979, 10.383], [-0.077, 1.717, 10.508], [-1.455, 4.385, 10.558], [-4.599, 2.763, 12.342], [-6.711, 0.248, 13.145], [-2.534, 0.243, 13.32], [-5.133, 2.763, 16.044], [-0.827, 2.679, 17.195], [-3.744, 0.168, 19.405], [-7.027, 2.251, 20.726]]}}, {"contact_face": "(110)", "contact_strains_percent": [5.2, -3.4], "area_angstrom2": 73.7, "formula": "C81Ba21Si82", "electron_barrier_eV": 0.85, "hole_barrier_eV": 2.28, "interface_energy_J_per_m2": 1.43, "rough_electron_barrier_at_the_opposite_face_eV": 2.65, "k_mesh": [4, 4, 1], "largest_force_eV_per_angstrom": 0.255, "relaxation_settled": true, "thickest_mixed_layer_angstrom": 0.0, "contact_atoms": 21, "contact_atoms_over_3.6_angstrom_from_the_semiconductors": 12, "structure_from_the_learned_potential": {"lattice_angstrom": [[-1.538, 7.991, 0.0], [-9.227, 0.0, 0.0], [2.801, 2.025, 40.529]], "species": ["Ba", "Ba", "Ba", "Ba", "Ba", "C", "C", "C", "C", "C", "C", "C", "C", "C", "Si", "Si", "Si", "Si", "Si", "Si", "Si", "Si", "Si", "C", "C", "C", "C", "C", "C", "C", "C", "C", "Si", "Si", "Si", "Si", "Si", "Si", "Si", "Si", "Si", "C", "C", "C", "C", "C", "C", "C", "C", "C", "Si", "Si", "Si", "Si", "Si", "Si", "Si", "Si", "Si", "C", "C", "C", "C", "C", "C", "C", "C", "C", "Si", "Si", "Si", "Si", "Si", "Si", "Si", "Si", "Si", "C", "C", "C", "C", "C", "C", "C", "C", "C", "Si", "Si", "Si", "Si", "Si", "Si", "Si", "Si", "Si", "C", "C", "C", "C", "C", "C", "C", "C", "C", "Si", "Si", "Si", "Si", "Si", "Si", "Si", "Si", "Si", "C", "C", "C", "C", "C", "C", "C", "C", "C", "Si", "Si", "Si", "Si", "Si", "Si", "Si", "Si", "Si", "C", "C", "C", "C", "C", "C", "C", "C", "C", "Si", "Si", "Si", "Si", "Si", "Si", "Si", "Si", "Si", "C", "Si", "C", "C", "C", "C", "C", "C", "C", "C", "Si", "Si", "Si", "Si", "Si", "Si", "Si", "Si", "Si", "Ba", "Ba", "Ba", "Ba", "Ba", "Ba", "Ba", "Ba", "Ba", "Ba", "Ba", "Ba", "Ba", "Ba", "Ba", "Ba"], "cartesian_positions_angstrom": [[-3.012, 2.665, -12.628], [-6.4, 1.259, -12.564], [-1.52, 6.667, -12.564], [-5.175, 6.236, -12.578], [-8.766, 3.738, -12.484], [-3.094, 5.319, -10.532], [-4.63, 7.99, -10.458], [-4.626, 2.631, -10.418], [-1.518, 2.665, -10.422], [-9.239, 5.334, -10.405], [-7.663, 2.661, -10.369], [-6.177, 5.332, -10.373], [-10.742, 7.995, -10.376], [-6.158, 0.007, -10.337], [-4.626, 4.42, -9.86], [-3.093, 7.108, -9.85], [-1.56, 4.44, -9.837], [-9.222, 1.763, -9.821], [-3.071, 1.74, -9.794], [-6.171, 7.117, -9.787], [-9.213, 7.099, -9.78], [-7.672, 4.46, -9.765], [-6.138, 1.793, -9.708], [-4.608, 4.434, -7.896], [-3.08, 7.095, -7.898], [-1.55, 4.443, -7.891], [-3.074, 1.769, -7.871], [-9.227, 1.775, -7.869], [-6.145, 7.104, -7.854], [-7.699, 4.441, -7.848], [-9.229, 7.1, -7.848], [-6.147, 1.778, -7.817], [-3.076, 3.55, -7.268], [-4.608, 6.206, -7.269], [-1.533, 0.88, -7.265], [-1.545, 6.212, -7.265], [-9.241, 3.549, -7.262], [-6.147, 3.564, -7.246], [-7.697, 0.886, -7.24], [-7.689, 6.218, -7.243], [-4.604, 0.882, -7.236], [-1.539, 6.215, -5.35], [-1.537, 0.884, -5.351], [-3.077, 3.551, -5.353], [-7.689, 6.216, -5.341], [-7.691, 0.89, -5.337], [-9.23, 3.554, -5.349], [-4.611, 6.212, -5.352], [-4.608, 0.886, -5.335], [-6.15, 3.554, -5.342], [-9.228, 7.103, -4.733], [-9.23, 1.778, -4.735], [-1.54, 4.44, -4.737], [-6.149, 7.1, -4.732], [-6.149, 1.776, -4.732], [-7.69, 4.44, -4.733], [-3.076, 7.101, -4.737], [-3.072, 1.777, -4.734], [-4.612, 4.44, -4.734], [-9.227, 7.103, -2.836], [-9.227, 1.776, -2.836], [-1.538, 4.44, -2.836], [-6.152, 7.103, -2.836], [-6.152, 1.776, -2.836], [-7.69, 4.44, -2.836], [-3.076, 7.103, -2.836], [-3.076, 1.776, -2.836], [-4.614, 4.44, -2.836], [-6.152, 0.0, -2.205], [-7.69, 2.664, -2.205], [-9.227, 5.327, -2.205], [-3.076, 0.0, -2.205], [-4.614, 2.664, -2.205], [-6.152, 5.327, -2.205], [0.0, 0.0, -2.205], [-1.538, 2.664, -2.205], [-3.076, 5.327, -2.205], [-6.152, 0.0, -0.312], [-7.69, 2.664, -0.312], [-9.227, 5.327, -0.312], [-3.076, 0.0, -0.312], [-4.614, 2.664, -0.312], [-6.152, 5.327, -0.312], [0.0, 0.0, -0.312], [-1.538, 2.664, -0.312], [-3.076, 5.327, -0.312], [-9.227, 7.103, 0.312], [-9.227, 1.776, 0.312], [-1.538, 4.44, 0.312], [-6.152, 7.103, 0.312], [-6.152, 1.776, 0.312], [-7.69, 4.44, 0.312], [-3.076, 7.103, 0.312], [-3.076, 1.776, 0.312], [-4.614, 4.44, 0.312], [-9.227, 7.103, 2.199], [-9.227, 1.776, 2.199], [-1.538, 4.44, 2.199], [-6.152, 7.103, 2.199], [-6.152, 1.776, 2.199], [-7.69, 4.44, 2.199], [-3.076, 7.103, 2.199], [-3.076, 1.776, 2.199], [-4.614, 4.44, 2.199], [-1.538, 6.215, 2.83], [-1.538, 0.888, 2.83], [-3.076, 3.552, 2.83], [-7.69, 6.215, 2.83], [-7.69, 0.888, 2.83], [-9.227, 3.552, 2.83], [-4.614, 6.215, 2.83], [-4.614, 0.888, 2.83], [-6.152, 3.552, 2.83], [-1.535, 6.219, 4.741], [-1.541, 0.89, 4.718], [-3.075, 3.554, 4.752], [-7.693, 6.23, 4.728], [-7.69, 0.884, 4.729], [-9.229, 3.549, 4.724], [-4.613, 6.221, 4.755], [-4.608, 0.892, 4.721], [-6.151, 3.555, 4.744], [-9.229, 7.106, 5.374], [-9.236, 1.767, 5.33], [-1.528, 4.442, 5.351], [-6.157, 7.117, 5.348], [-6.148, 1.765, 5.321], [-7.701, 4.458, 5.318], [-3.068, 7.115, 5.35], [-3.069, 1.771, 5.344], [-4.614, 4.444, 5.359], [-6.15, 1.754, 7.202], [-7.715, 4.462, 7.202], [-9.241, 1.768, 7.214], [-3.058, 1.76, 7.242], [-3.065, 7.127, 7.249], [-6.158, 7.131, 7.253], [-1.516, 4.432, 7.257], [-9.23, 7.107, 7.294], [-4.615, 4.443, 7.359], [-7.695, 2.668, 7.726], [-4.609, 2.575, 7.817], [-6.229, 5.375, 7.816], [-2.997, 5.378, 7.834], [-1.534, 2.655, 7.891], [-9.222, 0.016, 7.912], [-4.606, 7.988, 7.906], [-7.7, 7.997, 7.918], [-9.231, 5.336, 7.927], [-7.695, 2.67, 9.543], [-4.61, 4.436, 9.606], [-4.616, 2.635, 9.76], [-3.052, 5.344, 9.758], [-4.619, 7.985, 9.79], [-6.187, 5.326, 9.761], [-1.548, 2.654, 9.807], [-9.219, 0.01, 9.847], [-6.145, 0.02, 9.856], [-9.23, 5.325, 9.882], [-9.159, 1.835, 10.311], [-6.229, 1.844, 10.328], [-7.684, 4.345, 10.348], [-6.126, 7.096, 10.502], [-3.101, 7.106, 10.514], [-3.077, 1.744, 10.537], [-1.577, 4.407, 10.513], [-9.216, 7.134, 10.57], [-7.492, 2.776, 12.333], [-4.491, 4.794, 12.741], [-0.93, 0.813, 13.312], [-9.374, 5.2, 13.259], [-5.405, 0.508, 13.344], [-9.83, 7.067, 17.102], [-5.154, 6.961, 16.966], [-7.126, 3.088, 16.32], [-2.579, 3.129, 16.776], [-8.162, 5.057, 20.358], [-3.619, 5.173, 20.464], [-5.342, 1.237, 20.268], [-0.739, 1.208, 20.276], [-6.665, 3.288, 24.045], [-2.024, 3.163, 23.815], [-5.196, 7.303, 23.858], [-9.777, 7.226, 23.734]]}, "structure_relaxed_in_r2scan": {"lattice_angstrom": [[-1.538, 7.991, 0.0], [-9.227, 0.0, 0.0], [3.129, 1.959, 40.696]], "species": ["Ba", "Ba", "Ba", "Ba", "Ba", "C", "C", "C", "C", "C", "C", "C", "C", "C", "Si", "Si", "Si", "Si", "Si", "Si", "Si", "Si", "Si", "C", "C", "C", "C", "C", "C", "C", "C", "C", "Si", "Si", "Si", "Si", "Si", "Si", "Si", "Si", "Si", "C", "C", "C", "C", "C", "C", "C", "C", "C", "Si", "Si", "Si", "Si", "Si", "Si", "Si", "Si", "Si", "C", "C", "C", "C", "C", "C", "C", "C", "C", "Si", "Si", "Si", "Si", "Si", "Si", "Si", "Si", "Si", "C", "C", "C", "C", "C", "C", "C", "C", "C", "Si", "Si", "Si", "Si", "Si", "Si", "Si", "Si", "Si", "C", "C", "C", "C", "C", "C", "C", "C", "C", "Si", "Si", "Si", "Si", "Si", "Si", "Si", "Si", "Si", "C", "C", "C", "C", "C", "C", "C", "C", "C", "Si", "Si", "Si", "Si", "Si", "Si", "Si", "Si", "Si", "C", "C", "C", "C", "C", "C", "C", "C", "C", "Si", "Si", "Si", "Si", "Si", "Si", "Si", "Si", "Si", "C", "Si", "C", "C", "C", "C", "C", "C", "C", "C", "Si", "Si", "Si", "Si", "Si", "Si", "Si", "Si", "Si", "Ba", "Ba", "Ba", "Ba", "Ba", "Ba", "Ba", "Ba", "Ba", "Ba", "Ba", "Ba", "Ba", "Ba", "Ba", "Ba"], "cartesian_positions_angstrom": [[-3.026, 2.672, -12.56], [-6.317, 1.256, -12.539], [-1.546, 6.651, -12.487], [-5.162, 6.169, -12.512], [-8.846, 3.654, -12.421], [-3.098, 5.322, -10.502], [-4.63, 8.002, -10.442], [-4.629, 2.638, -10.403], [-1.517, 2.666, -10.397], [-9.232, 5.338, -10.401], [-7.656, 2.656, -10.357], [-6.168, 5.334, -10.323], [-10.749, 7.998, -10.34], [-6.154, 0.011, -10.319], [-4.62, 4.414, -9.827], [-3.109, 7.113, -9.828], [-1.562, 4.449, -9.821], [-9.22, 1.765, -9.79], [-3.077, 1.74, -9.769], [-6.166, 7.132, -9.766], [-9.202, 7.104, -9.766], [-7.674, 4.46, -9.757], [-6.133, 1.792, -9.689], [-4.61, 4.438, -7.893], [-3.076, 7.096, -7.904], [-1.546, 4.442, -7.894], [-3.071, 1.775, -7.874], [-9.226, 1.78, -7.871], [-6.146, 7.106, -7.859], [-7.695, 4.44, -7.861], [-9.228, 7.103, -7.859], [-6.145, 1.777, -7.823], [-3.078, 3.555, -7.265], [-4.61, 6.208, -7.265], [-1.531, 0.883, -7.264], [-1.539, 6.213, -7.265], [-9.236, 3.554, -7.257], [-6.148, 3.563, -7.244], [-7.696, 0.887, -7.239], [-7.691, 6.217, -7.244], [-4.603, 0.885, -7.233], [-1.541, 6.215, -5.353], [-1.538, 0.887, -5.354], [-3.075, 3.55, -5.354], [-7.687, 6.217, -5.341], [-7.69, 0.89, -5.338], [-9.231, 3.553, -5.349], [-4.611, 6.213, -5.353], [-4.609, 0.888, -5.338], [-6.15, 3.556, -5.342], [-9.229, 7.103, -4.733], [-9.229, 1.777, -4.733], [-1.54, 4.44, -4.735], [-6.148, 7.102, -4.731], [-6.15, 1.778, -4.73], [-7.692, 4.44, -4.732], [-3.077, 7.102, -4.736], [-3.073, 1.777, -4.732], [-4.61, 4.44, -4.733], [-9.227, 7.103, -2.836], [-9.227, 1.776, -2.836], [-1.538, 4.44, -2.836], [-6.152, 7.103, -2.836], [-6.152, 1.776, -2.836], [-7.69, 4.44, -2.836], [-3.076, 7.103, -2.836], [-3.076, 1.776, -2.836], [-4.614, 4.44, -2.836], [-6.152, 0.0, -2.205], [-7.69, 2.664, -2.205], [-9.227, 5.327, -2.205], [-3.076, 0.0, -2.205], [-4.614, 2.664, -2.205], [-6.152, 5.327, -2.205], [0.0, 0.0, -2.205], [-1.538, 2.664, -2.205], [-3.076, 5.327, -2.205], [-6.152, 0.0, -0.312], [-7.69, 2.664, -0.312], [-9.227, 5.327, -0.312], [-3.076, 0.0, -0.312], [-4.614, 2.664, -0.312], [-6.152, 5.327, -0.312], [0.0, 0.0, -0.312], [-1.538, 2.664, -0.312], [-3.076, 5.327, -0.312], [-9.227, 7.103, 0.312], [-9.227, 1.776, 0.312], [-1.538, 4.44, 0.312], [-6.152, 7.103, 0.312], [-6.152, 1.776, 0.312], [-7.69, 4.44, 0.312], [-3.076, 7.103, 0.312], [-3.076, 1.776, 0.312], [-4.614, 4.44, 0.312], [-9.227, 7.103, 2.199], [-9.227, 1.776, 2.199], [-1.538, 4.44, 2.199], [-6.152, 7.103, 2.199], [-6.152, 1.776, 2.199], [-7.69, 4.44, 2.199], [-3.076, 7.103, 2.199], [-3.076, 1.776, 2.199], [-4.614, 4.44, 2.199], [-1.538, 6.215, 2.83], [-1.538, 0.888, 2.83], [-3.076, 3.552, 2.83], [-7.69, 6.215, 2.83], [-7.69, 0.888, 2.83], [-9.227, 3.552, 2.83], [-4.614, 6.215, 2.83], [-4.614, 0.888, 2.83], [-6.152, 3.552, 2.83], [-1.531, 6.219, 4.744], [-1.54, 0.884, 4.727], [-3.071, 3.552, 4.743], [-7.685, 6.234, 4.727], [-7.688, 0.886, 4.732], [-9.227, 3.55, 4.731], [-4.608, 6.216, 4.743], [-4.597, 0.888, 4.723], [-6.145, 3.556, 4.734], [-9.222, 7.107, 5.371], [-9.235, 1.768, 5.335], [-1.528, 4.444, 5.362], [-6.147, 7.112, 5.352], [-6.138, 1.765, 5.32], [-7.693, 4.461, 5.321], [-3.067, 7.106, 5.362], [-3.065, 1.773, 5.354], [-4.607, 4.443, 5.348], [-6.133, 1.76, 7.196], [-7.699, 4.468, 7.199], [-9.238, 1.768, 7.214], [-3.054, 1.77, 7.252], [-3.057, 7.117, 7.269], [-6.146, 7.123, 7.251], [-1.519, 4.439, 7.276], [-9.215, 7.106, 7.29], [-4.602, 4.444, 7.274], [-7.683, 2.672, 7.705], [-4.602, 2.623, 7.817], [-6.18, 5.352, 7.815], [-3.034, 5.351, 7.866], [-1.525, 2.659, 7.901], [-9.209, 0.015, 7.912], [-4.601, 7.99, 7.906], [-7.679, 8.0, 7.907], [-9.218, 5.334, 7.929], [-7.671, 2.679, 9.508], [-4.611, 4.437, 9.886], [-4.604, 2.648, 9.747], [-3.05, 5.338, 9.797], [-4.601, 7.979, 9.784], [-6.171, 5.323, 9.74], [-1.522, 2.654, 9.823], [-9.195, 0.026, 9.842], [-6.118, 0.032, 9.828], [-9.203, 5.332, 9.876], [-9.119, 1.846, 10.281], [-6.213, 1.846, 10.292], [-7.661, 4.347, 10.332], [-6.108, 7.079, 10.518], [-3.071, 7.118, 10.513], [-3.081, 1.748, 10.54], [-1.54, 4.412, 10.546], [-9.185, 7.158, 10.567], [-7.502, 2.749, 12.229], [-4.09, 4.869, 12.851], [-1.02, 1.032, 13.154], [-9.139, 5.312, 13.237], [-5.328, 0.582, 13.209], [-10.27, 7.024, 17.088], [-5.525, 6.895, 17.0], [-7.103, 2.956, 16.368], [-2.526, 3.07, 17.098], [-8.473, 5.031, 20.384], [-3.877, 5.196, 20.6], [-5.444, 1.164, 20.432], [-0.812, 1.089, 20.541], [-6.915, 3.2, 24.136], [-2.306, 3.22, 23.984], [-5.408, 7.226, 24.049], [-9.988, 7.193, 23.998]]}}, {"contact_face": "(110)", "contact_strains_percent": [5.2, 0.2], "area_angstrom2": 57.4, "formula": "C51Ba15Si53", "electron_barrier_eV": 1.18, "hole_barrier_eV": 1.96, "interface_energy_J_per_m2": 1.68, "rough_electron_barrier_at_the_opposite_face_eV": 3.02, "k_mesh": [6, 4, 1], "largest_force_eV_per_angstrom": 0.095, "relaxation_settled": true, "thickest_mixed_layer_angstrom": 4.6, "contact_atoms": 15, "contact_atoms_over_3.6_angstrom_from_the_semiconductors": 5, "structure_from_the_learned_potential": {"lattice_angstrom": [[0.0, 5.327, 0.0], [-10.765, -2.664, 0.0], [-1.751, 2.253, 36.904]], "species": ["Si", "Ba", "Ba", "Ba", "Si", "Si", "Si", "C", "C", "C", "C", "C", "C", "C", "Si", "Si", "Si", "Si", "Si", "Si", "Si", "C", "C", "C", "C", "C", "C", "C", "Si", "Si", "Si", "Si", "Si", "Si", "Si", "C", "C", "C", "C", "C", "C", "C", "Si", "Si", "Si", "Si", "Si", "Si", "Si", "C", "C", "C", "C", "C", "C", "C", "Si", "Si", "Si", "Si", "Si", "Si", "Si", "C", "C", "C", "C", "C", "C", "C", "Si", "Si", "Si", "Si", "Si", "Si", "Si", "C", "C", "C", "C", "C", "C", "C", "Si", "Si", "Si", "Si", "Si", "Si", "Si", "Si", "Si", "C", "C", "C", "C", "Si", "C", "C", "Si", "C", "Si", "Si", "Si", "C", "Ba", "Ba", "Ba", "C", "Ba", "Ba", "Ba", "Ba", "Ba", "Ba", "Ba", "Ba", "Ba"], "cartesian_positions_angstrom": [[0.32, 3.758, -14.515], [-9.384, -1.592, -12.429], [-1.984, 4.773, -10.245], [-5.421, 2.36, -10.137], [-9.223, 1.482, -9.724], [-7.971, -0.648, -9.735], [-10.504, -0.64, -9.699], [-3.085, 1.761, -7.943], [-4.613, -0.913, -7.938], [-7.699, -0.87, -7.867], [-9.227, 1.776, -7.849], [-1.531, 4.441, -7.774], [-10.756, -0.87, -7.848], [-6.157, 1.776, -7.782], [-3.091, 3.524, -7.33], [-4.599, 0.851, -7.332], [-1.586, 0.891, -7.285], [-6.117, 3.553, -7.267], [-0.031, 3.58, -7.232], [-7.656, 0.914, -7.244], [-9.225, -1.774, -7.249], [-1.537, 0.898, -5.344], [-9.227, -1.781, -5.346], [-10.757, 0.882, -5.323], [-6.156, 3.562, -5.338], [-7.697, 0.881, -5.329], [-3.087, 3.54, -5.352], [-4.605, 0.876, -5.353], [-10.773, -0.892, -4.733], [-7.687, -0.89, -4.731], [-9.227, 1.769, -4.727], [-4.608, -0.888, -4.748], [-6.139, 1.771, -4.758], [-1.553, 4.437, -4.759], [-3.083, 1.775, -4.75], [-10.765, -0.888, -2.836], [-7.69, -0.888, -2.836], [-9.227, 1.776, -2.836], [-4.614, -0.888, -2.836], [-6.152, 1.776, -2.836], [-1.538, 4.44, -2.836], [-3.076, 1.776, -2.836], [-9.227, 0.0, -2.205], [-6.152, 0.0, -2.205], [-7.69, 2.664, -2.205], [-3.076, 0.0, -2.205], [-4.614, 2.664, -2.205], [0.0, 0.0, -2.205], [-1.538, 2.664, -2.205], [-9.227, 0.0, -0.312], [-6.152, 0.0, -0.312], [-7.69, 2.664, -0.312], [-3.076, 0.0, -0.312], [-4.614, 2.664, -0.312], [0.0, 0.0, -0.312], [-1.538, 2.664, -0.312], [-10.765, -0.888, 0.312], [-7.69, -0.888, 0.312], [-9.227, 1.776, 0.312], [-4.614, -0.888, 0.312], [-6.152, 1.776, 0.312], [-1.538, 4.44, 0.312], [-3.076, 1.776, 0.312], [-10.765, -0.888, 2.199], [-7.69, -0.888, 2.199], [-9.227, 1.776, 2.199], [-4.614, -0.888, 2.199], [-6.152, 1.776, 2.199], [-1.538, 4.44, 2.199], [-3.076, 1.776, 2.199], [-1.538, 0.888, 2.83], [-9.227, -1.776, 2.83], [-10.765, 0.888, 2.83], [-6.152, 3.552, 2.83], [-7.69, 0.888, 2.83], [-3.076, 3.552, 2.83], [-4.614, 0.888, 2.83], [-1.58, 0.91, 4.796], [-9.228, -1.782, 4.752], [-10.763, 0.895, 4.759], [-6.128, 3.539, 4.743], [-7.683, 0.872, 4.735], [-3.058, 3.607, 4.682], [-4.64, 0.87, 4.672], [-10.776, -0.889, 5.383], [-7.672, -0.907, 5.358], [-9.204, 1.761, 5.373], [-4.581, -0.875, 5.344], [-6.145, 1.748, 5.332], [-1.531, 4.445, 5.401], [-3.175, 1.847, 5.286], [-9.157, -0.089, 7.872], [-4.191, 2.425, 7.306], [-9.117, 1.727, 7.286], [-5.967, 1.695, 7.236], [-4.489, -0.965, 7.3], [-7.589, -0.951, 7.243], [-2.972, -0.188, 8.162], [-1.476, 4.367, 7.318], [-10.725, -0.961, 7.268], [-10.668, 2.601, 7.941], [-2.921, 1.683, 8.47], [-7.527, 2.61, 7.926], [-6.066, -0.07, 7.862], [-1.344, 2.656, 8.12], [-6.129, 0.089, 9.73], [-8.879, 1.158, 10.689], [-4.94, 2.86, 10.315], [-1.489, 0.708, 10.798], [-6.026, 0.219, 10.979], [-1.87, 3.301, 14.403], [-9.131, 3.407, 14.405], [-5.537, 0.45, 13.783], [-1.81, 0.646, 17.757], [-9.046, 0.674, 17.607], [-5.476, 3.288, 17.753], [-1.855, 3.338, 20.709], [-9.141, 3.328, 21.232], [-4.698, 0.616, 22.176]]}, "structure_relaxed_in_r2scan": {"lattice_angstrom": [[0.0, 5.327, 0.0], [-10.765, -2.664, 0.0], [-2.752, 2.284, 37.025]], "species": ["Si", "Ba", "Ba", "Ba", "Si", "Si", "Si", "C", "C", "C", "C", "C", "C", "C", "Si", "Si", "Si", "Si", "Si", "Si", "Si", "C", "C", "C", "C", "C", "C", "C", "Si", "Si", "Si", "Si", "Si", "Si", "Si", "C", "C", "C", "C", "C", "C", "C", "Si", "Si", "Si", "Si", "Si", "Si", "Si", "C", "C", "C", "C", "C", "C", "C", "Si", "Si", "Si", "Si", "Si", "Si", "Si", "C", "C", "C", "C", "C", "C", "C", "Si", "Si", "Si", "Si", "Si", "Si", "Si", "C", "C", "C", "C", "C", "C", "C", "Si", "Si", "Si", "Si", "Si", "Si", "Si", "Si", "Si", "C", "C", "C", "C", "Si", "C", "C", "Si", "C", "Si", "Si", "Si", "C", "Ba", "Ba", "Ba", "C", "Ba", "Ba", "Ba", "Ba", "Ba", "Ba", "Ba", "Ba", "Ba"], "cartesian_positions_angstrom": [[1.154, 3.727, -14.672], [-9.348, -1.579, -12.434], [-2.321, 5.001, -10.081], [-5.429, 2.333, -10.109], [-9.251, 1.577, -9.695], [-7.965, -0.649, -9.722], [-10.55, -0.656, -9.7], [-3.084, 1.75, -7.944], [-4.61, -0.911, -7.947], [-7.703, -0.871, -7.871], [-9.232, 1.775, -7.831], [-1.535, 4.44, -7.75], [-10.762, -0.869, -7.852], [-6.161, 1.778, -7.758], [-3.103, 3.506, -7.307], [-4.595, 0.847, -7.312], [-1.578, 0.906, -7.253], [-6.117, 3.57, -7.262], [-0.024, 3.573, -7.209], [-7.671, 0.908, -7.218], [-9.23, -1.77, -7.227], [-1.537, 0.9, -5.341], [-9.229, -1.778, -5.339], [-10.76, 0.884, -5.321], [-6.157, 3.565, -5.346], [-7.699, 0.883, -5.325], [-3.085, 3.545, -5.354], [-4.609, 0.881, -5.357], [-10.769, -0.887, -4.72], [-7.688, -0.887, -4.721], [-9.229, 1.772, -4.717], [-4.611, -0.886, -4.742], [-6.145, 1.776, -4.745], [-1.549, 4.44, -4.742], [-3.083, 1.777, -4.741], [-10.765, -0.888, -2.836], [-7.69, -0.888, -2.836], [-9.227, 1.776, -2.836], [-4.614, -0.888, -2.836], [-6.152, 1.776, -2.836], [-1.538, 4.44, -2.836], [-3.076, 1.776, -2.836], [-9.227, 0.0, -2.205], [-6.152, 0.0, -2.205], [-7.69, 2.664, -2.205], [-3.076, 0.0, -2.205], [-4.614, 2.664, -2.205], [0.0, 0.0, -2.205], [-1.538, 2.664, -2.205], [-9.227, 0.0, -0.312], [-6.152, 0.0, -0.312], [-7.69, 2.664, -0.312], [-3.076, 0.0, -0.312], [-4.614, 2.664, -0.312], [0.0, 0.0, -0.312], [-1.538, 2.664, -0.312], [-10.765, -0.888, 0.312], [-7.69, -0.888, 0.312], [-9.227, 1.776, 0.312], [-4.614, -0.888, 0.312], [-6.152, 1.776, 0.312], [-1.538, 4.44, 0.312], [-3.076, 1.776, 0.312], [-10.765, -0.888, 2.199], [-7.69, -0.888, 2.199], [-9.227, 1.776, 2.199], [-4.614, -0.888, 2.199], [-6.152, 1.776, 2.199], [-1.538, 4.44, 2.199], [-3.076, 1.776, 2.199], [-1.538, 0.888, 2.83], [-9.227, -1.776, 2.83], [-10.765, 0.888, 2.83], [-6.152, 3.552, 2.83], [-7.69, 0.888, 2.83], [-3.076, 3.552, 2.83], [-4.614, 0.888, 2.83], [-1.528, 0.886, 4.724], [-9.227, -1.784, 4.746], [-10.755, 0.888, 4.744], [-6.148, 3.548, 4.725], [-7.691, 0.88, 4.724], [-3.067, 3.552, 4.743], [-4.603, 0.885, 4.732], [-10.767, -0.89, 5.367], [-7.689, -0.895, 5.351], [-9.214, 1.767, 5.378], [-4.61, -0.891, 5.336], [-6.156, 1.769, 5.309], [-1.525, 4.447, 5.36], [-3.052, 1.768, 5.335], [-9.231, -0.055, 7.915], [-4.597, 2.627, 7.637], [-9.183, 1.747, 7.284], [-6.153, 1.765, 7.2], [-4.628, -0.882, 7.281], [-7.671, -0.887, 7.24], [-3.071, -0.018, 7.93], [-1.529, 4.454, 7.247], [-10.777, -0.901, 7.262], [-10.721, 2.64, 7.882], [-3.038, 1.765, 7.25], [-7.654, 2.687, 7.939], [-6.18, 0.026, 7.846], [-1.517, 2.714, 7.942], [-6.192, 0.27, 9.725], [-8.876, 1.442, 10.619], [-4.912, 3.142, 10.59], [-1.434, 0.771, 10.522], [-6.114, 0.462, 10.965], [-1.797, 3.35, 14.267], [-9.019, 3.455, 14.449], [-5.495, 0.631, 13.847], [-1.702, 0.668, 17.661], [-8.836, 0.682, 17.815], [-5.34, 3.308, 17.674], [-1.674, 3.342, 20.613], [-9.183, 3.305, 21.743], [-4.796, 0.636, 21.914]]}}], "notes_on_the_results": {"notes": ["in 1 of its 3 cells the two crystals have mixed, so the interface isn't abrupt: the barrier there is that of the mixed layer found, and not of the contact's own crystal and face, and the interface energy includes the heat of that reaction, as far as this thin cell and short search let it go", "the search could add or remove atoms at the chemical potentials given, as if from a reservoir, and the interface energy includes what that gained; had the two crystals been their only source, with pure elements left over, the same cells would give 1.64 J/m², or less if those elements reacted in turn"]}, "run_times": ["structure search with the learned potential PET-MAD, 3 runs (92 to 184 atoms): 703 to 1,072 s each on 16 vCPUs (AMD EPYC).", "r²SCAN relaxation in our DFT code, 3 runs (92 to 184 atoms): 114 to 667 s each on 16 vCPUs (AMD EPYC, Intel Xeon).", "r²SCAN single point in our DFT code (92 atoms): 207 s on 16 vCPUs (Intel Xeon).", "r²SCAN single point in our DFT code, 2 runs (119 to 184 atoms): 153 to 172 s each on 16 vCPUs (AMD EPYC, Intel Xeon)."]}